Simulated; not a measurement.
{"formula": "Ba2PdPt3Al4", "space_group": "P-4m2", "property": "relaxed structure and formation energy", "method": {"name": "r²SCAN", "program": "our DFT code", "known_error": "On alloys and other crystals with few anions or none in our tests, it missed measured formation enthalpies by 0.05 eV per atom and volumes by 1.5% on average. Its competing phases and elements may have used any of our builds. Put on one zero, their energies agreed within 0.13 meV per atom in nine of ten, but about one magnetic run in fifty ended in another state."}, "notes": ["A learned potential took the relaxation's first steps, and DFT finished it. No distortion of lower symmetry was looked for, except any that an order of spins or orbitals brings, so the crystal may be unstable against one.", "The values with spin–orbit coupling rest on a further run, with no atom moved. All the others leave it out. In our tests on six compounds, our DFT code and VASP differed by 0.01 eV per atom on average in the coupling's effect on the formation energy.", "The hull is built from a list of measured and predicted phases of these elements, in the same method. Most of those were relaxed by a learned potential and then loosely by DFT, which in a few left the potential's cell as it was.", "In our tests the cohesive energies of 22 transition metals missed by 0.4 eV per atom on average, and a compound carries its elements' errors in proportion.", "The states at the Fermi level are averaged over about 0.1 eV.", "A label such as Pt1 counts that element's sites, in the structure's order.", "The formation energy is relative to bcc Ba, fcc Pd (ferromagnetic in r²SCAN, unlike the real metal; the moments lower that metal by about 10 meV per Pd atom), fcc Pt and fcc Al.", "Our list of phases has no other structure of this formula, so none was compared."], "values": {"formation_energy_eV_per_atom": -0.913, "energy_above_hull_meV_per_atom": 60, "cohesive_energy_eV_per_atom": 4.87, "band_gap_eV": 0.0, "states_at_fermi_level_per_eV_per_atom": 0.53, "unenhanced_sommerfeld_coefficient_mJ_per_K2_per_mol_of_atoms": 1.25, "density_g_per_cm3": 8.47, "volume_Å3_per_atom": 21.06, "magnetic_order": "none", "formation_energy_with_spin_orbit_eV_per_atom": -0.897, "band_gap_with_spin_orbit_eV": 0.0, "states_at_fermi_level_with_spin_orbit_per_eV_per_atom": 0.54, "dimensions_of_bonding": 3, "is_polar": false, "nearest_neighbours_Å": {"Pd–Al": 2.54, "Pt–Al": 2.54, "Ba–Pd": 3.4}, "neighbours": {"Ba": "2 Pd at 3.40 Å, 6 Pt (2 at 3.40 and 4 at 3.46 Å) and 9 Al (4 at 3.46, 4 at 3.48 and 1 at 3.73 Å)", "Pd": "4 Al at 2.54 Å, 4 Pt at 3.18 Å and 4 Ba at 3.40 Å", "Pt1": "4 Al at 2.54 Å, 4 Pd at 3.18 Å and 4 Ba at 3.40 Å", "Pt2": "5 Al (4 at 2.60 and 1 at 2.72 Å) and 4 Ba at 3.46 Å", "Al1 and Al2": "4 Pt at 2.60 Å, 4 Al at 3.18 Å and 4 Ba at 3.48 Å", "Al3": "2 Pd at 2.54 Å, 3 Pt (2 at 2.54 and 1 at 2.72 Å) and 5 Ba (4 at 3.46 and 1 at 3.73 Å)"}, "lowest_mixture_of_other_formulas": [{"formula": "BaPt2Al2", "space_group": "P2_1/c", "share_of_atoms": 0.5, "formation_energy_eV_per_atom": -1.024, "structure_is_by_analogy": true}, {"formula": "BaPtAl", "space_group": "P2_13", "share_of_atoms": 0.3, "formation_energy_eV_per_atom": -0.92, "structure_is_by_analogy": true}, {"formula": "PdAl", "space_group": "P2_13", "share_of_atoms": 0.2, "formation_energy_eV_per_atom": -0.926, "structure_is_from": "the Materials Project"}], "energy_above_that_mixture_meV_per_atom": 60}, "structure": {"cell": {"a": 4.498, "c": 10.407}, "sites": [["Ba", "2g", 0, 0.5, 0.2447], ["Pd", "1a", 0, 0, 0], ["Pt", "1b", 0.5, 0.5, 0], ["Pt", "2g", 0, 0.5, 0.6248], ["Al", "1c", 0.5, 0.5, 0.5], ["Al", "1d", 0, 0, 0.5], ["Al", "2g", 0, 0.5, 0.8864]], "relaxed_in": "r²SCAN", "before_relaxation": {"source": "a calculated one from the Alexandria database", "space_group": "P-4m2", "cell": {"a": 4.52, "c": 10.468}, "sites": [["Ba", "2g", 0, 0.5, 0.2455], ["Pd", "1a", 0, 0, 0], ["Pt", "1b", 0.5, 0.5, 0], ["Pt", "2g", 0, 0.5, 0.6243], ["Al", "1c", 0.5, 0.5, 0.5], ["Al", "1d", 0, 0, 0.5], ["Al", "2g", 0, 0.5, 0.8842]]}}, "notes_on_the_results": {"notes": ["No lower state came from starting with parallel spins."]}, "run_times": {"relaxation_and_ground_state": ["The learned potential PET-MAD, first guess at the structure, which DFT may not use (10 atoms): 9 s on 4 vCPUs (Intel Xeon).", "Our DFT code, r²SCAN single point, 5 runs (10 atoms): from 10 s (144 k-points, light settings) to 27 s (432 k-points) on 4 vCPUs (AMD EPYC), summing to 96 s.", "Our DFT code, r²SCAN relaxation, 2 runs (10 atoms): 11 s (196 k-points, 4 steps) and 17 s (432 k-points, 5 steps) on 16 vCPUs (AMD EPYC).", "Our DFT code, r²SCAN single point with band energies (10 atoms, 216 k-points, bands at 121 k-points): 14 s on 16 vCPUs (AMD EPYC).", "Our DFT code, r²SCAN single point with density of states (10 atoms, 147 k-points, 1,176-point k-mesh for the density of states): 10 s on 16 vCPUs (AMD EPYC).", "Our DFT code, r²SCAN+SOC single point with density of states (10 atoms, 147 k-points, 1,176-point k-mesh for the density of states): 35 s on 16 vCPUs (AMD EPYC).", "Together these used 30 vCPU-minutes."]}}